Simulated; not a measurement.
{"formula": "HfO2", "space_group": "P4_2/mnm", "property": "point defect", "of": {"defect": "Co on Hf's site"}, "method": {"name": "HSE06 supercell at one k-point, with the atoms held where r²SCAN left them after a search in PBEsol, and corrected for its size", "program": "VASP 6.6.1, with our DFT code for the band gap and the permittivities, and pydefect 0.10.1 for the correction", "known_error": "Twelve levels of V to Ni in five semiconductors, none an oxide or halide, lay 0.2 eV too near the valence band on average and up to 0.75."}, "notes": ["Charges from +3 to −3 were calculated, in a supercell of 72 atoms whose images lie 9.7 Å apart. There, at one mean-value k-point, away from Γ, VASP relaxed 37 defect structures with PBEsol, and then, with r²SCAN, the best at each charge that the defect held. A relaxation stops, often at its first step in the second functional, once it is predicted to gain under 4 meV more in the first or 8 meV in the second, and that gain is counted. One that runs out of steps may have up to 50 meV left. The size correction (after Kumagai and Oba) uses a static permittivity of 25 to 29 by axis.", "The remaining notes are on the crystal's structure and ground state.", "The gap in r²SCAN is typically 20 to 30% too narrow, by our tests."], "caution": "Some of these results are doubtful; see the notes after them.", "values": {"stable_charges": null, "transition_levels": null}, "structure": {"cell": {"a": 4.838, "c": 3.22}, "sites": [["Hf", "2a", 0, 0, 0], ["O", "4f", 0.3051, 0.3051, 0]], "relaxed_in": "r²SCAN", "starting_structure": "a calculated one from the Materials Project"}, "ground_state": {"method": "r²SCAN", "program": "our DFT code", "energy_above_hull_meV_per_atom": 41, "magnetic_order": "none"}, "notes_on_the_results": {"notes": ["VASP then ran HSE06 on eight of the defect's structures and on the perfect cell, with the atoms held. Those are the states that were stable in r²SCAN or might become so, with any other spin that lay lowest in PBEsol but that neither of the two could hold, and the hybrid hasn't tested any other charge. The valence-band top is the perfect cell's highest level, moved by r²SCAN's step from its k-point to the true top, and the gap of 5.6 eV is HSE06's by our DFT code. These values leave out spin–orbit coupling, which hardly changes the ground state's gap.", "Its levels in HSE06 aren't settled, since not every run finished soundly.", "Counting from the valence-band top, the study from r²SCAN's energies, in the same gap, has (+2/0) at 0.60 eV; (0/−1) at 1.24 eV; (−1/−2) at 2.08 eV; (−2/−3) at 4.88 eV. Not all of that study's levels are settled.", "These further numbers aren't settled. By HSE06's own states, at +3, +2, 0, −1, −2 and −3, (+3/0) lies 0.32 eV above the valence-band top, (0/−1) lies 0.46 eV above the valence-band top, (−1/−2) lies 1.72 eV above the valence-band top and (−2/−3) lies 0.21 eV below the conduction-band bottom.", "The remaining notes are on the crystal's structure and ground state.", "The crystal lies 41 meV per atom above another structure of this formula, a measured one (COD 1528988) in space group P2_1/c."]}, "run_times": {"this_property": ["Our DFT code, r²SCAN single point (6 atoms, 175 k-points): 6 s on 4 vCPUs (Intel Xeon).", "Our DFT code, HSE06 single point with band energies (6 atoms, 64 k-points, bands at 1 k-point): 12 s on 16 vCPUs (Intel Xeon).", "Our DFT code, r²SCAN single point with band energies (6 atoms, 250 k-points, bands at 4 k-points): 4 s on 4 vCPUs (Intel Xeon).", "Our DFT code, r²SCAN DFPT Γ-point phonons, permittivity and Born charges with their ground state (6 atoms, 175 k-points, further k-points of its own for the field's response): 26 s on 4 vCPUs (Intel Xeon).", "pydefect, finite-size charge corrections, 49 runs: 1 to 3 s each on 4 vCPUs (AMD EPYC), summing to 1.7 min.", "Its runs, timed or not, include those on the perfect crystal, and the semilocal search for the defect's structures."]}}